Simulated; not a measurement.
{"formula": "SrLaMg", "space_group": "I4mm", "property": "orbital make-up of the electronic states", "method": {"name": "r²SCAN, with Löwdin's projections of the states", "program": "our DFT code", "known_error": "In our tests on 61 crystals, our DFT code and VASP agreed within 0.05 eV on a centre and 1 point on a share nine times in ten, but another choice of orbitals often changes a share by 10 to 60% of itself, and typically moves a centre by 0.1 eV, or by 0.3 for an early metal's d and 0.7 for a metal's p."}, "notes": ["Our DFT code projects the states on free atoms' orbitals, made orthogonal by Löwdin's method, and our own script averages over energy, so counts and shares are approximate.", "A shell's centre is the mean energy of the middle 80% of its filled states, over all its element's atoms, and its marks are the means around their 10% and 90% points. Its count includes its share of the bonds, so a formally empty shell has one too.", "Energies are from the Fermi level, and states are counted down to −12 eV, or −17 for La 5d. A shell may have gaps between its marks, so its centre is a mean and needn't be a level. Weight in a distant band can pull a mark far out, and the centre too.", "Densities of states are of both spins, and are converged to about 5%, except beside narrow peaks and in dips. Those at the Fermi level are averaged over about 0.1 eV, so beside a steep edge they take in its tail.", "The rest of the states lies in shells that aren't named, such as most elements' outer s, or in no orbital, as between the atoms. Most metals' empty p shells aren't projected on, so their neighbours' counts and shares take in part of that weight.", "The empty d shell of Sr is projected on for the shares, and not for the counts.", "The d shells of Sr and La are wide enough to take in part of the neighbours' states, so their weight in the filled states and at the Fermi level can be too high.", "The f shell of La is empty in the free atom, so its count is mixed in from other states, and its weight in the filled states and at the Fermi level depends much on the projection."], "caution": "The crystal's structure or ground state is in some doubt; see the notes after the results.", "values": {"filled_shells": {"La 5d": {"electrons_per_atom": 2.7, "centre_eV": -0.8, "lower_mark_eV": -2.2, "upper_mark_eV": -0.2}, "La 4f": {"electrons_per_atom": 0.1, "centre_eV": -0.5, "lower_mark_eV": -1.5, "upper_mark_eV": -0.1}}, "states_at_the_fermi_level_per_eV_per_atom": 0.85, "mean_states_per_eV_per_atom_in_ranges_from_the_fermi_level": {"−1.5 to 0 eV": 0.95, "−0.3 to 0 eV": 1.02, "0 to 0.3 eV": 0.8, "0 to 1.5 eV": 1.32}, "shares_at_the_fermi_level_percent": {"La 5d": 54, "Sr 4d": 26, "La 4f": 4, "the rest": 17}, "states_at_the_fermi_level_per_eV_per_atom_of_its_element": {"Sr 4d": 0.66, "La 5d": 1.38, "La 4f": 0.09}}, "structure": {"cell": {"a": 3.982, "c": 14.592}, "sites": [["Sr", "2a", 0, 0, 0], ["La", "2a", 0, 0, 0.2874], ["Mg", "2a", 0, 0, 0.6545]], "relaxed_in": "r²SCAN", "starting_structure": "a calculated one from the Alexandria database"}, "ground_state": {"method": "r²SCAN", "program": "our DFT code", "energy_above_hull_meV_per_atom": 92, "magnetic_order": "antiferromagnetic"}, "notes_on_the_results": {"notes": ["Within 1.5 eV of the Fermi level the density of states, per eV and atom and averaged over about 0.1 eV, is highest (3.26) at the upper end of that range. Within 1.5 eV of the Fermi level it is lowest (0.45) at the lower end of that range.", "The remaining notes are on the crystal's structure and ground state.", "DFT often gives a metal weak moments that the real one lacks, so this one's may not be real."]}, "run_times": {"this_property": ["Our DFT code, r²SCAN single point with density of states, 2 runs (6 atoms, 243 k-points, 1,445-point k-mesh for the density of states, spin-polarised): 28 to 29 s each on 16 vCPUs (AMD EPYC).", "Of these, the runs added for the analysis of the shells (methods run: r²SCAN) used 7.7 vCPU-minutes.", "Of these, the runs added for the analysis of the Fermi level (methods run: r²SCAN) used 7.5 vCPU-minutes.", "A calculation may also rest on runs that weren't added for it."]}}